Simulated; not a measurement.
{"formula": "Rb2MnU2S6", "space_group": "C2/m", "property": "magnetic ground state among collinear orders", "method": {"name": "r²SCAN+rVV10", "program": "dft", "known_error": "On compounds of Ce, Yb and the actinides in our tests, it told rightly whether a magnet has a net moment or is an antiferromagnet in 29 of 41, and gave moments to 30 of 43 that have no magnetic order. Its competing phases and elements may have used any of our builds. Put on one zero, their energies agreed within 0.13 meV per atom in nine of ten, but about one magnetic run in fifty ended in another state."}, "notes": ["The moments are spins alone, and a site's is that within a sphere whose radius is about 0.4 of its atom's shortest bond.", "A label such as S1 counts that element's sites, in the structure's order.", "The values with spin–orbit coupling rest on a further run, with no atom moved and the spins started along c. All the others leave it out. A small change in an actinide's spin doesn't show that the coupling matters little.", "The polarisation is averaged over about 0.1 eV.", "A partly filled 5f shell has several states in r²SCAN, and a calculation can end in one that is up to 0.1 eV per atom above the lowest, with another gap and another ranking of the magnetic orders.", "The moments on uranium are the spins alone, without the orbital moment, which opposes the spin and is usually as large or larger. The real moments on uranium, and their order, may be quite different, or they may vanish.", "r²SCAN+rVV10 can give a metal moments that are too large, or that the real one lacks, and can choose the wrong order."], "caution": "Some of these results are doubtful; see the notes after them.", "structure": {"cell": {"a": 6.815, "b": 11.812, "c": 8.07, "beta": 106.09}, "sites": [["Rb", "4g", 0, 0.1638, 0], ["Mn", "2c", 0, 0, 0.5], ["U", "4h", 0, 0.3343, 0.5], ["S", "4i", 0.2635, 0, 0.3173], ["S", "8j", 0.2264, 0.1664, 0.6874]], "relaxed_in": "r²SCAN+rVV10", "starting_structure": "a calculated one from the Alexandria database"}, "values": {"magnetic_order": "ferromagnetic", "kind_of_order_is_decided_in_this_method": false, "net_moment_μB_per_formula_unit": 9.0, "magnetisation_T": 0.34, "site_moments_μB": {"Mn": 4.39, "U": 1.96, "S1": -0.04, "S2": -0.04}, "spin_polarisation_at_fermi_level_percent": 100, "whole_band_gap_of_the_insulating_spin_eV": 3.11, "with_spin_orbit": {"sizes_of_spin_moments_μB": {"Mn": 4.39, "U": 1.81}, "net_spin_moment_μB_per_formula_unit": 8.76}, "without_it_on_the_same_k_points": {"sizes_of_spin_moments_μB": {"Mn": 4.39, "U": 1.96}, "net_spin_moment_μB_per_formula_unit": 9.0}, "list_of_orders": [{"order": "parallel spins", "energy_meV_per_magnetic_atom": 0}, {"order": "spins opposed in none of the U–U pairs at 3.92 Å, none of the Mn–U pairs at 3.93 Å, none of the U–U pairs at 3.95 Å and half of the Mn–Mn pairs at 8.07 Å", "energy_meV_per_magnetic_atom": 0.0}, {"order": "spins opposed in none of the U–U pairs at 3.92 Å, none of the Mn–U pairs at 3.93 Å, none of the U–U pairs at 3.95 Å and all of the Mn–Mn pairs at 8.07 Å", "energy_meV_per_magnetic_atom": 0.1}, {"order": "Mn opposed to U (spins opposed in none of the U–U pairs at 3.92 Å, all of the Mn–U pairs at 3.93 Å, none of the U–U pairs at 3.95 Å and none of the Mn–Mn pairs at 8.07 Å)", "energy_meV_per_magnetic_atom": 12.9}, {"order": "spins opposed in all of the U–U pairs at 3.92 Å, half of the Mn–U pairs at 3.93 Å, half of the U–U pairs at 3.95 Å and none of the Mn–Mn pairs at 8.07 Å", "energy_meV_per_magnetic_atom": 37}]}, "ground_state": {"method": "r²SCAN+rVV10", "program": "dft", "energy_above_hull_meV_per_atom": 38}, "notes_on_the_results": {"notes": ["By their coarse meshes of k-points, the list's energies can be several meV off.", "The magnetic order is undecided, since the lowest states are too close to rank with confidence. One of them has opposed spins and no net moment, and the values are for another.", "This is the lowest state found from 14 collinear starts. The list's distances and energies, per Mn or U atom, are from rougher runs with fewer k-points, on the structure relaxed from parallel spins. With the full k-points, and relaxed only where that promised a gain, the best other state of short period (spins opposed in none of the U–U pairs at 3.92 Å, none of Mn–U at 3.93 Å, none of U–U at 3.95 Å and all of Mn–Mn at 8.07 Å) lies 0.1 meV per Mn or U atom higher. An order that turns over less often, as with two layers up and two down, or unevenly, as with one spin in four, lies closer to parallel spins, at 0.0 meV per Mn or U atom with the full k-points, but isn't counted as the best other state. The list leaves out further states, from +11.7 up.", "It is a half-metal, with its gap in the minority spin. r²SCAN puts the filled 5f levels of uranium too high and the empty ones too low, which can close a gap, and then makes its magnetic order and spin polarisation unreliable.", "The ground state's bands, in r²SCAN+rVV10, touch or overlap only slightly, and that functional can close a real gap."]}}